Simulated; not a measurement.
{"material": "amorphous SiO₂/largely crystalline HfO₂ with an oxide layer of Rb, at 10.9×10¹⁴ cations/cm²", "family": "thinner and thicker dipole layers between amorphous silica and largely crystalline hafnia", "design": {"dopant": "Rb", "codopant": null, "share": 50, "cations": 12}, "added_cations_1e14_per_cm2": {"Rb": 10.88}, "method": "Learned potentials made this structure. NEP89 quenched the two films, and PET-MAD relaxed them, and then, with every mass set to 25 u, melted the middle of the stack at 5000 K, held it at 3200 K for 4.5 ps, cooled it to 1400 K in 9 ps and then to 100 K, and relaxed it. r²SCAN at 500 eV (PAW, Γ point, dipole correction) then relaxed it for up to 12 steps, towards 0.12 eV/Å. Atoms tagged 0 stayed where the potentials put them, and those tagged 2 moved as one body. The undoped stacks' and crystalline oxides' values were calculated beforehand in the DFT code, with the same PAW files. A threshold shift is the vacuum step of a blank, which is the same stack with a layer of HfO₂, less this stack's. The blank's layer has as many cations as this one. What HSE06 adds to the blank is taken from a blank with eight. No cell was tested for whether bonds still join the silica to the hafnia.", "check_against_measurements": "At this dose the method failed its check. With La, Al and Y, mean shifts from the blank were 0.37 V off, where predicting no shift gives 0.29, though the three came out in the measured order. From the stack with no layer, which wasn't the check's zero, they were 0.20 V off. The measured values were interpolated or scaled from other doses, and the other elements and quantities are unchecked at this one. No measured shift was compared for Rb.", "limits": "There is no silicon channel, gate metal or fixed charge, and the layer was put at the interface by hand. The potentials have no explicit long-range electrostatics. PET-MAD's energies favour large dipoles more than r²SCAN's do, so it probably exaggerates differences between layers. The slab's free faces can set its gap. The melt's height is fixed by an assumed volume for each oxide, which the added thickness mostly repeats.", "note": "This is one small glass. Its step scatters from glass to glass by 0.6 to 1.2 V, depending on the layer, so only the mean of many is a prediction. A state's shares are as the DFT code divides it among the atoms, and another division would give other shares.", "zero_of_the_shifts": "The blank only adds HfO₂ to HfO₂, which should shift nothing, yet its vacuum step lies 0.41 ± 0.05 V from that of the stack with no layer, for an unknown cause. So the zero of these shifts is unsure by about that much, and those from the blank were mostly more negative than the measured ones.", "threshold_shift_of_all_cells_V": {"mean": -2.973, "standard_error": 0.124, "cells": 98, "mean_from_the_stack_with_no_layer": -2.576}, "r2SCAN": {"vacuum_step_hafnia_less_silica_eV": 2.064, "slab_gap_eV": 1.582, "highest_filled_state_shares": {"Si": 0.0, "O": 0.94, "Hf": 0.05, "Rb": 0.01}, "lowest_empty_state_shares": {"Si": 0.31, "O": 0.48, "Hf": 0.0, "Rb": 0.21}, "threshold_shift_V": -3.861, "largest_force_left_eV_per_angstrom": 0.09, "dopants": {"Rb": {"effective_coordination_number": 5.35, "oxygen_bond_angstrom": 2.866, "share_of_its_oxygens_on_Si": 0.56, "share_of_its_oxygens_on_Hf": 0.56}}, "Si_O_Si_bridges": 43, "oxygens_on_one_Si": 10, "O_O_bonds": 0}, "structure_from_the_learned_potentials": {"cell_angstrom": [10.5, 10.5, 31.0], "elements": "Si O Si O O O O Si Si Si O Si Si O O O O O Si O O O Si Si O O Si O O Si Si O Si O O O O O Si O O Si O O O O O Si Si O O O O Si Si O O O O O O Si Si O O O O Si O Si O O O Hf Hf O Hf Hf O Hf Hf O O O O O O O O O Hf Hf Hf O O O O O O O Hf Hf Hf Hf O O O O Hf O O O Hf O O Hf O O O O O Hf O O O O O Hf O O O O Hf O Hf Hf Hf Hf O O O O O Hf Rb Rb Rb Rb O Rb Rb O O O Rb Rb Rb O O Rb Rb Rb", "tags": "111110010000110110011101010101100001001110000101001011000001110010111011222111211211211111222111121211121212111112122212112122121112111112111221111111111111111111", "positions_angstrom": [[8.301, 4.823, 10.709], [9.968, 3.691, 17.6], [1.432, 2.642, 10.488], [0.508, 0.505, 14.985], [7.165, 0.498, 9.628], [4.228, 0.771, 6.037], [3.615, 0.023, 8.392], [0.505, 6.443, 10.099], [8.544, 1.323, 6.153], [1.654, 8.799, 6.657], [7.317, 7.693, 6.134], [6.32, 3.353, 6.189], [6.415, 6.862, 9.723], [8.341, 4.015, 12.106], [10.498, 6.438, 8.578], [7.579, 3.899, 9.535], [7.165, 5.988, 10.896], [3.289, 8.769, 6.488], [4.272, 9.977, 7.007], [6.11, 8.0, 12.949], [0.311, 9.953, 12.455], [9.216, 7.016, 19.711], [1.027, 1.058, 5.868], [6.054, 3.294, 9.227], [3.034, 5.487, 8.054], [5.8, 2.307, 10.554], [7.544, 6.204, 6.777], [0.228, 7.877, 10.846], [8.376, 9.32, 8.017], [6.786, 1.099, 11.051], [9.254, 2.624, 12.279], [3.107, 3.1, 7.163], [0.102, 6.146, 6.999], [7.594, 2.522, 5.605], [7.888, 10.376, 5.737], [10.37, 2.589, 11.086], [9.104, 5.886, 6.47], [1.35, 9.315, 8.199], [0.704, 9.619, 14.138], [9.672, 10.274, 10.03], [9.842, 5.425, 10.696], [2.081, 4.222, 7.698], [1.308, 1.248, 7.474], [0.946, 4.78, 6.691], [2.177, 1.953, 5.09], [2.449, 3.166, 11.565], [8.712, 1.345, 7.798], [6.781, 8.838, 11.807], [7.343, 9.203, 6.737], [6.665, 4.953, 6.197], [8.058, 1.526, 11.935], [1.139, 9.95, 5.61], [6.102, 10.384, 11.888], [3.64, 5.606, 9.513], [8.544, 0.18, 8.921], [5.803, 9.532, 7.129], [6.145, 2.661, 7.668], [0.892, 7.412, 6.349], [7.179, 6.339, 8.356], [9.673, 2.487, 13.783], [1.443, 3.624, 9.106], [9.911, 9.274, 11.32], [2.012, 0.276, 8.585], [4.918, 3.121, 5.352], [2.18, 6.105, 10.358], [10.025, 1.533, 5.508], [1.791, 1.05, 9.987], [9.786, 5.183, 16.931], [4.764, 4.318, 9.546], [3.613, 2.255, 5.863], [4.751, 6.761, 9.777], [6.576, 8.379, 10.228], [2.071, 9.533, 24.061], [9.077, 7.862, 25.191], [0.338, 5.425, 23.583], [0.461, 6.135, 21.641], [9.069, 2.554, 22.947], [8.878, 2.508, 18.937], [9.087, 4.436, 24.088], [2.167, 2.295, 18.625], [5.533, 7.429, 21.298], [7.328, 6.617, 25.319], [5.49, 1.609, 21.074], [7.341, 0.939, 22.783], [5.575, 1.469, 24.765], [1.939, 4.151, 19.328], [0.253, 8.79, 21.91], [1.915, 7.075, 19.656], [2.196, 1.778, 20.918], [7.321, 1.103, 18.903], [3.818, 0.134, 24.598], [7.319, 0.133, 24.61], [5.575, 7.87, 25.184], [5.514, 9.996, 19.719], [3.849, 3.474, 22.604], [10.176, 8.47, 14.601], [5.982, 6.688, 19.428], [3.83, 9.056, 25.901], [8.31, 5.819, 17.312], [9.078, 1.466, 24.781], [0.262, 0.3, 20.841], [10.333, 2.43, 15.799], [3.759, 0.166, 20.799], [3.838, 5.428, 23.581], [3.973, 8.755, 21.559], [2.077, 1.47, 24.763], [7.337, 6.079, 21.568], [2.066, 6.963, 23.384], [7.743, 5.557, 19.442], [3.75, 0.892, 22.779], [9.048, 9.772, 20.321], [0.444, 6.106, 17.584], [2.085, 2.517, 22.92], [5.588, 4.442, 24.078], [0.298, 1.361, 19.036], [0.317, 0.132, 24.608], [5.568, 6.962, 23.379], [3.827, 6.615, 25.322], [4.274, 2.754, 17.863], [0.323, 9.052, 25.91], [3.373, 0.592, 18.785], [7.192, 0.285, 20.798], [7.317, 9.054, 25.91], [3.892, 6.166, 21.663], [2.087, 4.44, 24.08], [0.328, 6.611, 25.328], [7.304, 3.499, 22.559], [7.343, 5.426, 23.581], [0.329, 3.5, 22.557], [8.942, 1.787, 20.944], [8.841, 1.669, 16.751], [5.576, 9.534, 24.049], [5.318, 1.047, 18.204], [1.935, 9.72, 20.462], [0.552, 5.543, 19.664], [9.013, 7.919, 21.478], [5.589, 2.486, 22.995], [2.074, 7.865, 25.19], [1.618, 2.406, 16.704], [7.111, 8.787, 21.576], [0.297, 0.988, 22.757], [9.08, 6.958, 23.383], [9.071, 9.529, 24.064], [2.055, 7.83, 21.453], [4.747, 4.088, 20.172], [3.513, 5.845, 17.852], [8.044, 0.046, 14.652], [4.657, 8.576, 15.23], [5.551, 0.256, 16.478], [8.303, 6.586, 14.007], [0.882, 9.006, 17.754], [9.967, 4.7, 15.378], [8.431, 8.914, 11.937], [7.199, 3.746, 18.824], [3.199, 9.266, 11.453], [7.702, 8.82, 17.967], [6.771, 3.565, 16.245], [9.379, 4.362, 19.967], [2.258, 9.137, 14.092], [4.698, 4.107, 12.399], [3.247, 1.25, 15.02], [1.104, 6.219, 13.692]]}, "structure_after_r2SCAN": {"cell_angstrom": [10.5, 10.5, 31.0], "elements": "Si O Si O O O O Si Si Si O Si Si O O O O O Si O O O Si Si O O Si O O Si Si O Si O O O O O Si O O Si O O O O O Si Si O O O O Si Si O O O O O O Si Si O O O O Si O Si O O O Hf Hf O Hf Hf O Hf Hf O O O O O O O O O Hf Hf Hf O O O O O O O Hf Hf Hf Hf O O O O Hf O O O Hf O O Hf O O O O O Hf O O O O O Hf O O O O Hf O Hf Hf Hf Hf O O O O O Hf Rb Rb Rb Rb O Rb Rb O O O Rb Rb Rb O O Rb Rb Rb", "tags": "111110010000110110011101010101100001001110000101001011000001110010111011222111211211211111222111121211121212111112122212112122121112111112111221111111111111111111", "positions_angstrom": [[8.29, 4.774, 10.713], [10.408, 3.588, 17.284], [1.412, 2.636, 10.437], [0.828, 0.402, 14.795], [7.125, 0.461, 9.561], [4.228, 0.771, 6.037], [3.615, 0.023, 8.392], [0.491, 6.401, 10.109], [8.544, 1.323, 6.153], [1.654, 8.799, 6.657], [7.317, 7.693, 6.134], [6.32, 3.353, 6.189], [6.416, 6.827, 9.74], [8.353, 3.938, 12.089], [10.498, 6.438, 8.578], [7.55, 3.86, 9.534], [7.146, 5.928, 10.896], [3.289, 8.769, 6.488], [4.272, 9.977, 7.007], [6.187, 7.926, 12.934], [0.433, 9.917, 12.332], [9.618, 6.735, 19.246], [1.027, 1.058, 5.868], [6.025, 3.271, 9.243], [3.034, 5.487, 8.054], [5.759, 2.25, 10.53], [7.544, 6.204, 6.777], [0.214, 7.85, 10.782], [8.376, 9.32, 8.017], [6.758, 1.038, 10.998], [9.275, 2.541, 12.161], [3.107, 3.1, 7.163], [0.102, 6.146, 6.999], [7.594, 2.522, 5.605], [7.888, 10.376, 5.737], [10.327, 2.573, 10.912], [9.104, 5.886, 6.47], [1.35, 9.315, 8.199], [0.921, 9.522, 13.966], [9.685, 10.277, 9.998], [9.812, 5.39, 10.662], [2.081, 4.222, 7.698], [1.308, 1.248, 7.474], [0.946, 4.78, 6.691], [2.177, 1.953, 5.09], [2.43, 3.186, 11.492], [8.712, 1.345, 7.798], [6.825, 8.796, 11.806], [7.343, 9.203, 6.737], [6.665, 4.953, 6.197], [8.055, 1.48, 11.811], [1.139, 9.95, 5.61], [6.1, 10.326, 11.846], [3.624, 5.577, 9.529], [8.544, 0.18, 8.921], [5.803, 9.532, 7.129], [6.145, 2.661, 7.668], [0.892, 7.412, 6.349], [7.179, 6.339, 8.356], [9.801, 2.24, 13.582], [1.418, 3.605, 9.056], [9.951, 9.25, 11.273], [2.012, 0.276, 8.585], [4.918, 3.121, 5.352], [2.17, 6.056, 10.343], [10.025, 1.533, 5.508], [1.802, 1.05, 9.97], [10.131, 5.011, 16.524], [4.73, 4.281, 9.559], [3.613, 2.255, 5.863], [4.749, 6.729, 9.764], [6.597, 8.341, 10.222], [2.487, 9.203, 23.583], [9.493, 7.532, 24.714], [0.754, 5.095, 23.105], [0.878, 5.846, 21.156], [9.49, 2.245, 22.5], [9.267, 2.285, 18.553], [9.502, 4.106, 23.611], [2.564, 2.06, 18.228], [5.924, 7.134, 20.859], [7.744, 6.287, 24.841], [5.9, 1.32, 20.576], [7.742, 0.631, 22.307], [5.991, 1.14, 24.288], [2.358, 3.921, 18.909], [0.675, 8.514, 21.45], [2.288, 6.808, 19.178], [2.604, 1.496, 20.433], [7.747, 0.837, 18.479], [4.234, -0.196, 24.12], [7.735, -0.196, 24.132], [5.99, 7.54, 24.707], [5.916, 9.718, 19.236], [4.265, 3.161, 22.13], [10.386, 8.39, 14.449], [6.363, 6.416, 18.971], [4.246, 8.726, 25.424], [8.653, 5.621, 16.862], [9.494, 1.136, 24.304], [0.681, 0.022, 20.382], [10.703, 2.321, 15.502], [4.168, -0.127, 20.325], [4.254, 5.098, 23.104], [4.384, 8.465, 21.078], [2.493, 1.14, 24.286], [7.726, 5.773, 21.096], [2.482, 6.633, 22.907], [8.126, 5.29, 19.067], [4.161, 0.58, 22.297], [9.478, 9.474, 19.844], [0.842, 5.955, 17.034], [2.501, 2.208, 22.474], [6.004, 4.112, 23.601], [0.713, 1.119, 18.555], [0.733, -0.198, 24.131], [5.984, 6.632, 22.901], [4.243, 6.285, 24.844], [4.718, 2.548, 17.394], [0.739, 8.722, 25.432], [3.789, 0.366, 18.295], [7.61, -0.022, 20.347], [7.733, 8.725, 25.432], [4.296, 5.867, 21.178], [2.503, 4.11, 23.602], [0.744, 6.281, 24.85], [7.722, 3.184, 22.079], [7.759, 5.096, 23.103], [0.748, 3.193, 22.082], [9.377, 1.471, 20.5], [9.189, 1.611, 16.448], [5.992, 9.205, 23.572], [5.755, 0.856, 17.811], [2.351, 9.432, 19.978], [0.927, 5.273, 19.203], [9.443, 7.64, 21.031], [6.006, 2.171, 22.533], [2.49, 7.535, 24.712], [2.043, 2.366, 16.291], [7.529, 8.485, 21.092], [0.726, 0.686, 22.29], [9.496, 6.629, 22.906], [9.487, 9.199, 23.586], [2.468, 7.536, 20.994], [5.17, 3.794, 19.745], [3.947, 5.589, 17.514], [8.288, -0.073, 14.569], [4.793, 8.396, 15.306], [5.978, 0.082, 16.066], [8.553, 6.503, 13.941], [1.154, 8.77, 17.443], [10.265, 4.472, 14.979], [8.47, 8.92, 11.892], [7.589, 3.502, 18.38], [3.294, 9.134, 11.359], [8.055, 8.488, 17.578], [7.126, 3.383, 15.836], [9.747, 4.102, 19.615], [2.455, 8.988, 13.878], [4.631, 3.918, 12.526], [3.645, 1.027, 14.804], [1.648, 6.279, 14.277]]}, "run_times": ["melt and quench of 2 cells with the learned potential PET-MAD, 64 runs (162 atoms): 3,650 to 7,437 s each on 4 vCPUs (AMD EPYC).", "r²SCAN relaxation, 106 runs (162 atoms): 187 to 972 s each on 16 vCPUs (AMD EPYC, Intel Xeon).", "HSE06 single point, 4 runs (162 atoms): 448 to 1,031 s each on 16 vCPUs (AMD EPYC, Intel Xeon).", "r²SCAN relaxation (162 atoms): 435 s on 16 vCPUs (AMD EPYC)."]}